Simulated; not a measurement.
{"material": "Dy on CdSe(0001)", "family": "semiconductors under one contact", "design": {"semiconductor": "CdSe", "face": "(0001)", "contact": "Dy"}, "name": "Dy on CdSe(0001)", "semiconductor": "CdSe", "semiconductor_face": "(0001)", "contact": "Dy", "contact_structure": "hcp", "contact_space_group": "P6_3/mmc", "spin": "none, so any magnetic order is left out", "terminating_element": null, "segregated_element": null, "method": "Periodic cells of alternating semiconductor and contact, each with two interfaces and its own orientation of the contact, which takes the strain. The learned potential PET-MAD chose each cell's endings and arrangement. Our DFT code then relaxed all but the semiconductor's middle in r²SCAN (PAW, 480 eV). A barrier joins r²SCAN's Fermi level to the bulk's HSE06 band edges through the electrostatic potential in that middle, with spin–orbit coupling in the valence edge. It is the named face's, and the interface energy is the mean of that face's and the opposite one's. The interface energy is against the bulk semiconductor and the strained contact, whose strain energy is the learned potential's, at the chemical potentials given, and against the pure element for any added atoms. A relaxation has settled once its forces are under 0.12 eV/Å and the next step promises under 0.03 eV, or once they are under 0.35 eV/Å and two steps have gained under 0.03 eV.", "check_against_measurements": {"summary": "The calculated electron barriers were compared with 84 published values, for cleanly laid metals and a few silicides on 16 semiconductors, and their difference between two semiconductors under one contact was 0.42 eV off (root mean square), or 0.38 eV without two partly finished cases. Diamond, SiC, GaN and ZnO were then set aside, as their barriers had been 0.6 to 1.2 eV off in separate checks of changing the contact, and on the other eleven it was 0.30 eV off, against 0.58 eV for predicting none, with barriers that were 0.16 eV too low on average, and nearly 0.4 eV on ZnS, ZnTe and CdTe. The difference between two contacts on one III–V crystal was worse than predicting none, and so was that between two nitrides or other such compounds on Si or Ge. On Ge, counting a later comparison, six of the seven contacts that were calculated under 0.35 eV measure 0.49 to 0.60. The ordered alloys, InAs, GaSb, AlSb, AlP, BP, BAs, BeTe, CdSe, the polar faces of CdS, compound contacts on any of these but Si and Ge, hole barriers, interface energies and the effect of changing the face are unchecked.", "properties": {"electron barrier": {"bar": "missed, with an error in a change of 0.42 eV, against a bar of 0.40 and 1.50 for predicting no change, once two partly finished cases are counted", "least_change_taken_as_resolved": "0.45 eV"}}, "failed": {"a barrier's change between two contacts on one III–V crystal": "an error in a change of 0.22 eV, against a bar of 0.40 and 0.17 for predicting no change", "a barrier's change between two nitrides or other such compounds on Si or Ge": "an error in a change of 0.36 eV, against a bar of 0.40 and 0.26 for predicting no change"}}, "known_limit": "Where our DFT code holds a lanthanide's 4f shell in the core, it uses pslibrary's PAW files with an added f projector. That projector was set by agreement with VASP, so a repeat in VASP isn't wholly independent.", "notes": ["on this polar face the barrier is rough, as the potential's slope in the semiconductor's middle is followed in a straight line to the face", "the 4f electrons of Dy are held in the core, as for a trivalent atom", "every interface is clean and at 0 K; the search lets the outer 3 to 4 Å of each crystal mix, which for a reactive metal can take up most or all of the contact, as that may be only 11 Å thick", "the search is short and can miss the lowest arrangement, and the barriers have no image lowering or band bending", "the k-mesh is shifted to leave out the zone's centre, so states at a band's very edge aren't sampled; a negative barrier means that the Fermi level lies in the band, and its size is rough", "VASP supplied the band edges' small steps from the k-mesh to the true extrema, and the spin–orbit shift", "the learned potential was given Y in place of Dy", "the search could add or remove outer atoms, so the element that meets the contact needn't be the one that usually ends this face"], "caution": "Some of these results are doubtful; see the notes after them.", "electron_barrier_eV": -0.71, "hole_barrier_eV": 2.12, "hse06_band_gap_eV": 1.41, "interface_energy_J_per_m2": -2.65, "values_are": "means over the cells", "cells_without_a_result": 0, "barrier_standard_error_eV": 0.12, "barrier_standard_error_is": "from these cells' scatter", "chemical_potentials_against_the_elements_eV": {"Cd": -0.76, "Se": -0.76, "Dy": 0.0}, "cells": [{"contact_face": "(0001)", "contact_strains_percent": [3.6, 3.6], "area_angstrom2": 49.1, "formula": "Cd21Dy24Se25", "electron_barrier_eV": -0.59, "hole_barrier_eV": 2.0, "interface_energy_J_per_m2": -2.61, "rough_electron_barrier_at_the_opposite_face_eV": -0.63, "depth_of_the_deepest_atom_whose_bonding_differs_from_the_bulks_angstrom": 4.4, "k_mesh": [4, 4, 1], "largest_force_eV_per_angstrom": 0.039, "relaxation_settled": true, "thickest_mixed_layer_angstrom": 5.0, "contact_atoms": 24, "contact_atoms_over_3.6_angstrom_from_the_semiconductors": 8, "structure_from_the_learned_potential": {"lattice_angstrom": [[0.0, 7.528, 0.0], [-6.519, -3.764, 0.0], [-1.69, 0.754, 41.806]], "species": ["Dy", "Dy", "Dy", "Dy", "Se", "Se", "Dy", "Dy", "Dy", "Dy", "Se", "Cd", "Se", "Cd", "Cd", "Dy", "Se", "Se", "Se", "Cd", "Cd", "Cd", "Se", "Se", "Se", "Cd", "Cd", "Cd", "Se", "Se", "Se", "Cd", "Cd", "Cd", "Se", "Se", "Se", "Cd", "Cd", "Cd", "Se", "Se", "Se", "Cd", "Cd", "Cd", "Se", "Se", "Se", "Cd", "Cd", "Cd", "Dy", "Dy", "Dy", "Se", "Se", "Se", "Dy", "Dy", "Dy", "Dy", "Dy", "Dy", "Dy", "Dy", "Dy", "Dy", "Dy", "Dy"], "cartesian_positions_angstrom": [[-5.921, 2.407, -18.405], [-2.643, 0.49, -18.4], [-2.631, 4.266, -18.019], [-5.887, -1.287, -17.81], [-4.064, 1.807, -16.299], [-0.776, -0.003, -16.273], [-4.83, 4.148, -14.945], [-0.077, 5.07, -14.941], [-3.249, -0.648, -14.91], [-1.718, 2.257, -14.796], [-2.387, 4.621, -13.364], [-5.725, -1.047, -13.2], [-5.43, 2.604, -12.652], [-0.942, 0.788, -12.095], [-3.696, 0.546, -12.075], [-4.22, 4.734, -11.166], [-2.225, 3.737, -9.424], [-6.469, -3.71, -9.407], [-4.318, -0.139, -9.406], [-6.562, -1.259, -8.363], [-2.116, 6.22, -8.367], [-4.334, 2.422, -8.366], [-6.519, -1.255, -5.757], [-2.173, 6.273, -5.757], [-4.346, 2.509, -5.757], [-4.346, 0.0, -4.877], [0.0, 0.0, -4.877], [-2.173, 3.764, -4.877], [-4.346, 0.0, -2.212], [0.0, 0.0, -2.212], [-2.173, 3.764, -2.212], [-6.519, -1.255, -1.332], [-2.173, 6.273, -1.332], [-4.346, 2.509, -1.332], [-6.519, -1.255, 1.332], [-2.173, 6.273, 1.332], [-4.346, 2.509, 1.332], [-4.346, 0.0, 2.212], [0.0, 0.0, 2.212], [-2.173, 3.764, 2.212], [-4.346, 0.0, 4.877], [0.0, 0.0, 4.877], [-2.173, 3.764, 4.877], [-6.519, -1.255, 5.757], [-2.173, 6.273, 5.757], [-4.346, 2.509, 5.757], [-6.504, -1.233, 8.444], [-2.14, 6.256, 8.439], [-4.353, 2.495, 8.442], [-6.506, 3.752, 9.594], [-4.327, -0.004, 9.6], [-2.163, 3.758, 9.602], [-6.506, -1.321, 11.394], [-2.203, -1.228, 11.409], [-4.292, 2.534, 11.413], [0.009, 4.997, 12.684], [-4.332, -2.502, 13.099], [-2.159, 1.259, 13.094], [-3.193, 3.178, 15.127], [-3.282, -0.585, 15.134], [-6.5, -2.533, 15.132], [-6.496, 1.285, 15.407], [-1.097, -0.56, 17.955], [-4.328, -2.493, 17.955], [-1.067, 3.123, 17.966], [-4.275, 1.308, 17.957], [-6.511, 1.274, 20.726], [-3.207, 3.181, 20.88], [-6.493, -2.44, 20.879], [-3.262, -0.636, 20.732]]}, "structure_relaxed_in_r2scan": {"lattice_angstrom": [[0.0, 7.528, 0.0], [-6.519, -3.764, 0.0], [-1.566, 0.922, 41.683]], "species": ["Dy", "Dy", "Dy", "Dy", "Se", "Se", "Dy", "Dy", "Dy", "Dy", "Se", "Cd", "Se", "Cd", "Cd", "Dy", "Se", "Se", "Se", "Cd", "Cd", "Cd", "Se", "Se", "Se", "Cd", "Cd", "Cd", "Se", "Se", "Se", "Cd", "Cd", "Cd", "Se", "Se", "Se", "Cd", "Cd", "Cd", "Se", "Se", "Se", "Cd", "Cd", "Cd", "Se", "Se", "Se", "Cd", "Cd", "Cd", "Dy", "Dy", "Dy", "Se", "Se", "Se", "Dy", "Dy", "Dy", "Dy", "Dy", "Dy", "Dy", "Dy", "Dy", "Dy", "Dy", "Dy"], "cartesian_positions_angstrom": [[-6.08, 2.194, -18.4], [-2.814, 0.243, -18.357], [-2.757, 4.097, -18.121], [-6.038, -1.505, -17.992], [-4.024, 1.938, -16.3], [-0.776, 0.084, -16.289], [-4.851, 4.252, -14.943], [-0.049, 5.103, -15.061], [-3.252, -0.546, -14.891], [-1.679, 2.327, -14.797], [-2.353, 4.701, -13.421], [-5.742, -0.906, -13.151], [-5.391, 2.632, -12.684], [-0.908, 0.844, -12.101], [-3.66, 0.573, -12.043], [-4.19, 4.788, -11.268], [-2.193, 3.778, -9.457], [-6.418, -3.685, -9.4], [-4.272, -0.112, -9.355], [-6.536, -1.22, -8.404], [-2.063, 6.244, -8.394], [-4.288, 2.457, -8.4], [-6.519, -1.255, -5.757], [-2.173, 6.273, -5.757], [-4.346, 2.509, -5.757], [-4.346, 0.0, -4.877], [0.0, 0.0, -4.877], [-2.173, 3.764, -4.877], [-4.346, 0.0, -2.212], [0.0, 0.0, -2.212], [-2.173, 3.764, -2.212], [-6.519, -1.255, -1.332], [-2.173, 6.273, -1.332], [-4.346, 2.509, -1.332], [-6.519, -1.255, 1.332], [-2.173, 6.273, 1.332], [-4.346, 2.509, 1.332], [-4.346, 0.0, 2.212], [0.0, 0.0, 2.212], [-2.173, 3.764, 2.212], [-4.346, 0.0, 4.877], [0.0, 0.0, 4.877], [-2.173, 3.764, 4.877], [-6.519, -1.255, 5.757], [-2.173, 6.273, 5.757], [-4.346, 2.509, 5.757], [-6.514, -1.228, 8.445], [-2.148, 6.254, 8.433], [-4.367, 2.492, 8.443], [-6.525, 3.755, 9.534], [-4.33, -0.003, 9.551], [-2.176, 3.766, 9.541], [-6.512, -1.326, 11.404], [-2.221, -1.23, 11.429], [-4.298, 2.554, 11.424], [0.007, 5.005, 12.624], [-4.34, -2.496, 13.054], [-2.173, 1.25, 13.052], [-3.2, 3.18, 15.16], [-3.334, -0.565, 15.148], [-6.523, -2.581, 15.155], [-6.516, 1.273, 15.348], [-1.132, -0.563, 17.928], [-4.335, -2.49, 17.952], [-1.099, 3.09, 17.936], [-4.281, 1.305, 17.933], [-6.546, 1.256, 20.605], [-3.257, 3.136, 20.768], [-6.516, -2.479, 20.76], [-3.275, -0.627, 20.641]]}}, {"contact_face": "(10-10)", "contact_strains_percent": [3.6, -2.9], "area_angstrom2": 81.8, "formula": "Cd35Dy33Se43", "electron_barrier_eV": -0.83, "hole_barrier_eV": 2.24, "interface_energy_J_per_m2": -2.68, "rough_electron_barrier_at_the_opposite_face_eV": 0.11, "k_mesh": [4, 4, 1], "largest_force_eV_per_angstrom": 0.103, "relaxation_settled": true, "thickest_mixed_layer_angstrom": 3.9, "contact_atoms": 33, "contact_atoms_over_3.6_angstrom_from_the_semiconductors": 10, "structure_from_the_learned_potential": {"lattice_angstrom": [[0.0, 7.528, 0.0], [-10.865, -3.764, 0.0], [-1.593, 0.565, 39.492]], "species": ["Dy", "Dy", "Dy", "Dy", "Dy", "Dy", "Dy", "Dy", "Se", "Se", "Se", "Se", "Se", "Dy", "Dy", "Cd", "Dy", "Se", "Se", "Dy", "Cd", "Cd", "Cd", "Cd", "Se", "Se", "Se", "Se", "Se", "Cd", "Cd", "Cd", "Cd", "Cd", "Se", "Se", "Se", "Se", "Se", "Cd", "Cd", "Cd", "Cd", "Cd", "Se", "Se", "Se", "Se", "Se", "Cd", "Cd", "Cd", "Cd", "Cd", "Se", "Se", "Se", "Se", "Se", "Cd", "Cd", "Cd", "Cd", "Cd", "Se", "Se", "Se", "Se", "Se", "Cd", "Cd", "Cd", "Cd", "Cd", "Se", "Se", "Se", "Se", "Se", "Cd", "Cd", "Cd", "Cd", "Cd", "Dy", "Se", "Se", "Se", "Dy", "Dy", "Se", "Dy", "Dy", "Se", "Se", "Dy", "Dy", "Dy", "Dy", "Dy", "Dy", "Dy", "Dy", "Dy", "Dy", "Dy", "Dy", "Dy", "Dy", "Dy", "Dy"], "cartesian_positions_angstrom": [[-8.978, -0.301, -18.383], [-8.951, 3.424, -18.347], [-3.605, -0.281, -18.076], [-3.598, 3.398, -17.886], [-0.783, 1.486, -17.339], [-0.783, 5.284, -17.297], [-6.388, -2.087, -16.851], [-6.341, 1.56, -16.815], [-9.108, -2.225, -16.221], [-9.087, 1.605, -16.117], [-1.923, -0.394, -15.62], [-1.634, 3.304, -15.449], [-5.184, 3.625, -15.072], [-3.51, 1.453, -14.326], [-9.831, -0.296, -14.202], [-6.092, -0.289, -14.029], [-2.931, 5.223, -13.899], [-8.063, -1.902, -12.744], [-0.543, 4.969, -12.454], [-6.138, 3.746, -12.256], [-1.3, 0.215, -11.877], [-4.293, -0.281, -11.766], [-7.59, 0.93, -11.683], [-2.785, 3.036, -11.672], [-6.494, 3.766, -9.473], [0.012, 0.035, -9.456], [-8.678, 0.054, -9.338], [-4.352, -0.043, -9.171], [-2.19, 3.716, -9.176], [-10.845, -1.293, -8.421], [-6.597, -1.267, -8.396], [-8.718, 2.525, -8.414], [-2.063, 6.282, -8.403], [-4.389, 2.51, -8.371], [-10.865, -1.255, -5.757], [-6.519, -1.255, -5.757], [-8.692, 2.509, -5.757], [-2.173, 6.273, -5.757], [-4.346, 2.509, -5.757], [-8.692, 0.0, -4.877], [-4.346, 0.0, -4.877], [-6.519, 3.764, -4.877], [0.0, 0.0, -4.877], [-2.173, 3.764, -4.877], [-8.692, 0.0, -2.212], [-4.346, 0.0, -2.212], [-6.519, 3.764, -2.212], [0.0, 0.0, -2.212], [-2.173, 3.764, -2.212], [-10.865, -1.255, -1.332], [-6.519, -1.255, -1.332], [-8.692, 2.509, -1.332], [-2.173, 6.273, -1.332], [-4.346, 2.509, -1.332], [-10.865, -1.255, 1.332], [-6.519, -1.255, 1.332], [-8.692, 2.509, 1.332], [-2.173, 6.273, 1.332], [-4.346, 2.509, 1.332], [-8.692, 0.0, 2.212], [-4.346, 0.0, 2.212], [-6.519, 3.764, 2.212], [0.0, 0.0, 2.212], [-2.173, 3.764, 2.212], [-8.692, 0.0, 4.877], [-4.346, 0.0, 4.877], [-6.519, 3.764, 4.877], [0.0, 0.0, 4.877], [-2.173, 3.764, 4.877], [-10.865, -1.255, 5.757], [-6.519, -1.255, 5.757], [-8.692, 2.509, 5.757], [-2.173, 6.273, 5.757], [-4.346, 2.509, 5.757], [-10.811, -1.111, 8.527], [-6.585, -1.277, 8.385], [-8.661, 2.403, 8.39], [-2.171, 6.224, 8.867], [-4.397, 2.5, 8.381], [-4.44, -0.009, 9.022], [-6.576, 3.775, 9.183], [-10.737, 3.836, 9.096], [-2.308, 3.48, 9.715], [-8.194, 0.193, 9.998], [-10.7, -0.816, 11.402], [-9.277, -3.195, 11.556], [-5.306, 0.145, 11.873], [-5.515, 4.024, 11.878], [-2.927, 5.757, 11.918], [-3.479, 2.143, 12.305], [-10.827, 1.73, 12.413], [-7.75, 2.06, 12.561], [-7.408, -1.556, 12.731], [-2.39, 0.166, 13.963], [-2.52, 4.023, 14.089], [-10.368, -3.522, 14.299], [-10.432, 0.301, 14.844], [-5.234, 0.268, 14.964], [-5.322, 3.959, 14.961], [-2.426, 2.075, 16.072], [-2.477, 5.885, 16.15], [-7.874, 2.152, 16.144], [-7.876, -1.633, 16.147], [-10.583, -1.659, 18.061], [-5.149, 2.119, 18.211], [-10.577, 2.156, 18.023], [-5.173, -1.635, 18.245], [-7.878, 0.27, 19.307], [-2.465, 3.993, 19.186], [-7.82, 4.018, 19.392], [-2.459, 0.216, 19.199]]}, "structure_relaxed_in_r2scan": {"lattice_angstrom": [[0.0, 7.528, 0.0], [-10.865, -3.764, 0.0], [-1.644, 0.563, 39.377]], "species": ["Dy", "Dy", "Dy", "Dy", "Dy", "Dy", "Dy", "Dy", "Se", "Se", "Se", "Se", "Se", "Dy", "Dy", "Cd", "Dy", "Se", "Se", "Dy", "Cd", "Cd", "Cd", "Cd", "Se", "Se", "Se", "Se", "Se", "Cd", "Cd", "Cd", "Cd", "Cd", "Se", "Se", "Se", "Se", "Se", "Cd", "Cd", "Cd", "Cd", "Cd", "Se", "Se", "Se", "Se", "Se", "Cd", "Cd", "Cd", "Cd", "Cd", "Se", "Se", "Se", "Se", "Se", "Cd", "Cd", "Cd", "Cd", "Cd", "Se", "Se", "Se", "Se", "Se", "Cd", "Cd", "Cd", "Cd", "Cd", "Se", "Se", "Se", "Se", "Se", "Cd", "Cd", "Cd", "Cd", "Cd", "Dy", "Se", "Se", "Se", "Dy", "Dy", "Se", "Dy", "Dy", "Se", "Se", "Dy", "Dy", "Dy", "Dy", "Dy", "Dy", "Dy", "Dy", "Dy", "Dy", "Dy", "Dy", "Dy", "Dy", "Dy", "Dy"], "cartesian_positions_angstrom": [[-8.983, -0.29, -18.337], [-8.951, 3.422, -18.358], [-3.625, -0.27, -18.022], [-3.617, 3.406, -17.883], [-0.807, 1.487, -17.367], [-0.787, 5.305, -17.32], [-6.392, -2.114, -16.876], [-6.33, 1.591, -16.85], [-9.132, -2.233, -16.188], [-9.099, 1.644, -16.063], [-1.895, -0.382, -15.586], [-1.619, 3.321, -15.457], [-5.175, 3.649, -15.035], [-3.46, 1.485, -14.33], [-9.85, -0.273, -14.234], [-6.091, -0.241, -14.096], [-2.908, 5.228, -13.95], [-8.026, -1.824, -12.733], [-0.565, 4.97, -12.424], [-6.182, 3.732, -12.298], [-1.346, 0.188, -11.929], [-4.328, -0.26, -11.805], [-7.697, 1.015, -11.754], [-2.82, 3.065, -11.658], [-6.511, 3.777, -9.462], [-0.01, 0.049, -9.46], [-8.689, 0.069, -9.326], [-4.364, -0.028, -9.179], [-2.207, 3.722, -9.149], [-10.834, -1.275, -8.447], [-6.603, -1.256, -8.421], [-8.739, 2.548, -8.442], [-2.088, 6.291, -8.424], [-4.415, 2.518, -8.386], [-10.865, -1.255, -5.757], [-6.519, -1.255, -5.757], [-8.692, 2.509, -5.757], [-2.173, 6.273, -5.757], [-4.346, 2.509, -5.757], [-8.692, 0.0, -4.877], [-4.346, 0.0, -4.877], [-6.519, 3.764, -4.877], [0.0, 0.0, -4.877], [-2.173, 3.764, -4.877], [-8.692, 0.0, -2.212], [-4.346, 0.0, -2.212], [-6.519, 3.764, -2.212], [0.0, 0.0, -2.212], [-2.173, 3.764, -2.212], [-10.865, -1.255, -1.332], [-6.519, -1.255, -1.332], [-8.692, 2.509, -1.332], [-2.173, 6.273, -1.332], [-4.346, 2.509, -1.332], [-10.865, -1.255, 1.332], [-6.519, -1.255, 1.332], [-8.692, 2.509, 1.332], [-2.173, 6.273, 1.332], [-4.346, 2.509, 1.332], [-8.692, 0.0, 2.212], [-4.346, 0.0, 2.212], [-6.519, 3.764, 2.212], [0.0, 0.0, 2.212], [-2.173, 3.764, 2.212], [-8.692, 0.0, 4.877], [-4.346, 0.0, 4.877], [-6.519, 3.764, 4.877], [0.0, 0.0, 4.877], [-2.173, 3.764, 4.877], [-10.865, -1.255, 5.757], [-6.519, -1.255, 5.757], [-8.692, 2.509, 5.757], [-2.173, 6.273, 5.757], [-4.346, 2.509, 5.757], [-10.814, -1.108, 8.502], [-6.596, -1.277, 8.377], [-8.679, 2.421, 8.392], [-2.188, 6.226, 8.82], [-4.403, 2.498, 8.385], [-4.461, -0.007, 9.091], [-6.585, 3.776, 9.209], [-10.775, 3.84, 9.156], [-2.311, 3.514, 9.71], [-8.237, 0.199, 9.957], [-10.713, -0.825, 11.384], [-9.306, -3.173, 11.541], [-5.363, 0.189, 11.852], [-5.565, 4.017, 11.861], [-2.972, 5.783, 11.986], [-3.478, 2.146, 12.249], [-10.811, 1.703, 12.389], [-7.815, 2.074, 12.622], [-7.428, -1.552, 12.775], [-2.44, 0.183, 13.933], [-2.572, 4.038, 14.058], [-10.436, -3.513, 14.328], [-10.509, 0.281, 14.843], [-5.256, 0.289, 14.949], [-5.322, 3.953, 14.955], [-2.479, 2.082, 16.047], [-2.55, 5.9, 16.125], [-7.915, 2.169, 16.145], [-7.914, -1.632, 16.155], [-10.634, -1.645, 18.018], [-5.174, 2.118, 18.198], [-10.636, 2.16, 17.979], [-5.21, -1.611, 18.226], [-7.916, 0.284, 19.234], [-2.52, 3.992, 19.086], [-7.842, 4.032, 19.306], [-2.499, 0.225, 19.094]]}}], "notes_on_the_results": {"notes": ["in cells 1 and 2 the two interfaces together are rich in the semiconductor's anions, as the search could choose among a face's endings and add atoms; a real contact with fewer to draw on could have another barrier", "the chemical potentials given are in the middle of the range that the two crystals allow; the search could add or remove atoms at those, as if from a reservoir, and the interface energy includes what that gained; had the two crystals been their only source, with pure elements left over, the same cells would give about −2.1 J/m², or less if those elements reacted in turn", "at electron barriers under 0.16 eV the Fermi level is inside r²SCAN's own conduction band, whose electrons may hold the barrier up", "in all of its cells the two crystals have mixed, so the interface isn't abrupt: the barrier there is that of the mixed layer found, and not of the contact's own crystal and face, and the interface energy includes the heat of that reaction, as far as this thin cell and short search let it go", "the calculated gap is 0.2 to 0.4 eV narrower than the measured one"]}, "run_times": ["structure search with the learned potential PET-MAD, 2 runs (70 to 111 atoms): 409 to 600 s each on 16 vCPUs (AMD EPYC).", "r²SCAN relaxation in our DFT code, 2 runs (70 to 111 atoms): 98 to 154 s each on 16 vCPUs (AMD EPYC).", "r²SCAN single point in our DFT code (70 atoms): 322 s on 16 vCPUs (AMD EPYC).", "r²SCAN single point in our DFT code (111 atoms): 331 s on 16 vCPUs (AMD EPYC)."]}